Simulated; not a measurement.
{"formula": "CsBaVS4", "space_group": "Pnma", "property": "electric field gradients and quadrupole couplings", "method": {"name": "r²SCAN+rVV10", "program": "dft", "known_error": "In our tests on 74 crystals, 83 quadrupole couplings of various elements lay typically 10% from the measured ones, and within 25% four times in five, though small ones can be far off."}, "notes": ["The gradients are for atoms at rest. Vzz is the tensor's principal value of largest size. A coupling is the size of eQVzz/h, for the isotope's tabulated quadrupole moment Q (Stone, IAEA, INDC(NDS)-0833, 2021). A site's number counts its element's sites in the structure's order.", "The remaining notes are on the crystal's structure and ground state.", "The gap in r²SCAN+rVV10 is typically 20 to 30% too narrow, by our tests."], "caution": "Some of these results are doubtful; see the notes after them.", "values": {"sites": {"Cs": {"Vzz_1e21_V_per_m2": 3.95, "asymmetry": 0.07, "isotope": "133Cs", "quadrupole_coupling_size_MHz": 0.328, "highest_NQR_line_MHz": 0.07}, "Ba": {"Vzz_1e21_V_per_m2": -6.53, "asymmetry": 0.76, "isotope": "137Ba", "quadrupole_coupling_size_MHz": 37.3, "highest_NQR_line_MHz": 20.3}, "V": {"Vzz_1e21_V_per_m2": -0.6, "asymmetry": 0.52, "Vzz_axis": "at 55° to its shortest bond (to S)", "isotope": "51V", "quadrupole_coupling_size_MHz": 0.756, "highest_NQR_line_MHz": 0.157}, "S1": {"Vzz_1e21_V_per_m2": -0.69, "asymmetry": 0.52, "isotope": "33S", "quadrupole_coupling_size_MHz": 1.16, "highest_NQR_line_MHz": 0.608}, "S2": {"Vzz_1e21_V_per_m2": -2.49, "asymmetry": 0.5, "isotope": "33S", "quadrupole_coupling_size_MHz": 4.17, "highest_NQR_line_MHz": 2.17}, "S3": {"Vzz_1e21_V_per_m2": 0.94, "asymmetry": 0.88, "isotope": "33S", "quadrupole_coupling_size_MHz": 1.58, "highest_NQR_line_MHz": 0.885}}}, "structure": {"cell": {"a": 11.838, "b": 6.819, "c": 10.017}, "sites": [["Cs", "4c", 0.0657, 0.25, 0.1313], ["Ba", "4c", 0.1524, 0.25, 0.5941], ["V", "4c", 0.3289, 0.25, 0.8802], ["S", "4c", 0.4203, 0.25, 0.0647], ["S", "4c", 0.4395, 0.25, 0.7103], ["S", "8d", 0.2226, -0.0021, 0.8662]], "relaxed_in": "r²SCAN+rVV10", "starting_structure": "a calculated one from the Materials Project"}, "ground_state": {"method": "r²SCAN+rVV10", "program": "dft", "energy_above_hull_meV_per_atom": 0, "magnetic_order": "none"}, "notes_on_the_results": {"notes": ["By Löwdin's projections, V's d orbitals hold 3.72 electrons, and dxy + dx²−y² − (dxz + dyz)/2 − dz² is −0.01, with z along the axis of Vzz. These counts move charge from anions to cations, so they compare only between sites with like neighbours, and to about 0.03 electron. A positive imbalance makes Vzz more positive, but uneven p orbitals, which aren't counted, often outweigh it.", "Where the asymmetry is near 1, Vzz's sign and axis say little."]}, "run_times": {"this_property": ["r²SCAN+rVV10 single point with electric field gradients (28 atoms, 54 k-points): 28 s on 16 vCPUs (AMD EPYC).", "r²SCAN+rVV10 single point (28 atoms, 54 k-points): 33 s on 16 vCPUs (AMD EPYC).", "Together these used 16 vCPU-minutes."]}}